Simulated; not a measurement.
{"material": "P-6m2 WN(0001) on I4₁/amd Sn(101)", "family": "joints between two conductors", "design": {"substrate": "Sn", "film": "WN", "fit": 1}, "method": "One abrupt interface between two stoichiometric slabs in vacuum, at 0 K, with the film strained to the substrate. Indices are on the axes of each space group's standard setting. Each crystal was relaxed beforehand in r²SCAN+rVV10 in VASP. The learned potential PET-MAD ranked its faces and endings, and with D3 chose the arrangement, and but for magnetic metals and some other magnets set the film's thinning and inner displacements and each slab's far face, which DFT holds as they are. r²SCAN+rVV10 in our DFT code (PAW, 480 eV, dipole correction) relaxed up to 6 Å on each side of the interface, and the same atoms of each slab alone, for up to three pairs of endings. The values are those of the pair with the highest work of separation less the cost of its two cuts, which is the potential's less what the bare slabs gain in DFT.", "check_against_measurements": {"summary": "The works were compared with published values for 30 pairs. The 6 pairs of solid elements, whose values rest on estimated surface energies, were 0.27 J/m² off (root mean square), but the 24 of a metal on a carbide, nitride or boride, mostly measured as liquid drops and then raised by 28% (the median by which the solid metals' calculated surface energies exceed their liquids' measured surface tensions), were 1.3 J/m² too high on average, and their differences hardly beat predicting none (1.15 against 1.26 J/m²). The work functions of 41 faces, nearly all of elements, were 0.31 eV off, and 0.11 eV too low on average. Works between other compounds, and the distance, are unchecked. About a fifth of the library was added after this comparison: most of its magnets, ordered alloys and semimetals, every crystal of over 24 atoms, and those with Pr, Nd or a noble gas.", "properties": {"work of separation": {"bar": "missed, with an error in a change of 1.18 J/m², against a bar of 0.45 and 1.44 for predicting no change", "least_change_taken_as_resolved": "1.45 J/m²"}, "contact potential": {"bar": "missed, with an error in a change of 0.41 eV, against a bar of 0.30 and 0.82 for predicting no change", "least_change_taken_as_resolved": "0.45 eV"}}}, "warnings": ["Nothing tests how far the two crystals would react in time, or whether this interface could be grown. Other faces, endings or oxygen contents can give very different values."], "caution": "Some of these results are doubtful; see the notes after them.", "substrate": {"formula": "Sn", "space_group": "I4_1/amd", "lattice_lengths_A": [5.836, 5.836, 3.185], "face": "(101)", "cells_in_the_ending": 1, "outer_planes_before_relaxing": "Sn, Sn at 0.7 Å, Sn at 2.8 Å", "bare_work_function_eV": 4.12}, "film": {"formula": "WN", "space_group": "P-6m2", "lattice_lengths_A": [2.845, 2.845, 2.888], "face": "(0001)", "cells_in_the_ending": 1, "outer_planes_before_relaxing": "W, N at 1.4 Å, W at 2.9 Å", "on_the_relaxed_bare_face": "each element's outermost atom lies at a depth of 0.0 Å for W and 1.4 Å for N", "note": "The lattice lengths are the unstrained crystal's, and the bare levels the strained film's.", "bare_work_function_eV": 5.22}, "fit": "8 cells of WN(0001) on 3 of Sn(101), with [1-210] along [010], in 58.2 Å² and 94 atoms; the film is strained by +2.6% and +1.2% in the plane and −1.3% along its normal", "values": {"work_of_separation_J_per_m2": 3.34, "shortest_distance_across_A": 2.82, "contact_potential_eV": 1.09}, "standard_errors": {}, "definitions": {"work_of_separation_J_per_m2": "The energy to part the interface into two relaxed slabs, with the film still strained.", "shortest_distance_across_A": "The shortest distance between an atom of the substrate and one of the film.", "contact_potential_eV": "The film's work function less the substrate's, on the bare faces that join."}, "search": ["the learned potential PET-MAD, with D3's dispersion, relaxed 32 placings of 2 pairs of endings, and has a work of separation of 2.97 J/m² for this one", "Sn ends, before relaxing and in one cell of its face, in Sn, Sn at 0.7 Å, Sn at 2.8 Å", "WN ends, before relaxing and in one cell of its face, in W, N at 1.4 Å, W at 2.9 Å"], "other_endings": ["in the same DFT with WN ending in N, W at 1.4 Å, N at 2.9 Å, which ranks 1.29 J/m² behind: contact potential +2.88 eV and work of separation 2.04 J/m², with a bare work function of 7.00 eV for WN and N–Sn nearest across (its joined cell's furthest atom, of Sn, moved 1.52 Å; less sure, for a rearranged joined cell)"], "bonding": "shortest distance across 2.82 Å (W–Sn, the film's atom first); contacts within 1.17 times their covalent radii and 0.7 Å of both atoms' shortest: W–Sn 30.9 per nm² at 2.82–3.06 Å", "structure": {"cell_A": [[-3.85, 4.386, 0.0], [-5.57, -8.773, 0.0], [0.0, 0.0, 38.4]], "symbols": "Sn Sn Sn Sn Sn Sn Sn Sn Sn Sn Sn Sn Sn Sn Sn Sn Sn Sn Sn Sn Sn Sn Sn Sn Sn Sn Sn Sn Sn Sn N W N W N W N W N W N W N W N W N W N W N W N W N W N W N W N W N W N W N W N W N W N W N W N W N W N W N W N W N W N W N W N W", "substrate_atoms": 30, "positions_from_the_learned_potential_A": [[-0.46, -0.41, 7.44], [-3.28, -2.88, 8.05], [-1.58, -1.39, 10.11], [-4.36, -3.82, 10.77], [-2.7, -2.37, 12.9], [-0.49, -0.43, 13.6], [-3.87, -3.36, 15.65], [-1.65, -1.39, 16.33], [-5.94, -3.21, 18.95], [-2.81, -2.42, 18.95], [-5.46, -4.8, 7.44], [-2.7, 1.5, 8.05], [-6.58, -5.77, 10.11], [-3.78, 0.56, 10.77], [-2.13, 2.01, 12.9], [-5.49, -4.82, 13.6], [-3.28, 1.04, 15.68], [-6.63, -5.79, 16.38], [-4.71, -0.16, 18.87], [-2.38, 1.91, 18.96], [-4.89, -0.41, 7.44], [-7.7, -2.88, 8.05], [-6.0, -1.39, 10.11], [-8.78, -3.82, 10.77], [-7.13, -2.37, 12.9], [-4.92, -0.43, 13.6], [-8.32, -3.39, 15.69], [-6.1, -1.46, 16.39], [-0.4, -0.29, 18.96], [-4.76, -6.04, 18.97], [-6.94, -4.06, 30.96], [-8.2, -5.17, 29.86], [-6.96, -4.07, 28.31], [-8.21, -5.17, 26.96], [-6.96, -4.07, 25.57], [-8.21, -5.17, 24.12], [-6.95, -4.07, 22.78], [-8.19, -5.16, 21.3], [-6.03, -1.32, 30.96], [-7.29, -2.42, 29.86], [-6.05, -1.33, 28.31], [-7.3, -2.43, 26.96], [-6.05, -1.33, 25.56], [-7.29, -2.42, 24.14], [-6.03, -1.33, 22.76], [-7.27, -2.44, 21.35], [-5.02, -6.26, 30.96], [-6.28, -7.36, 29.86], [-5.03, -6.27, 28.31], [-6.29, -7.37, 26.96], [-5.03, -6.27, 25.56], [-6.28, -7.36, 24.12], [-5.03, -6.26, 22.76], [-6.26, -7.34, 21.26], [-4.11, -3.51, 30.96], [-5.36, -4.62, 29.86], [-4.12, -3.53, 28.31], [-5.38, -4.63, 26.96], [-4.12, -3.53, 25.56], [-5.36, -4.62, 24.14], [-4.11, -3.52, 22.76], [-5.37, -4.6, 21.35], [-3.2, -0.77, 30.96], [-4.45, -1.88, 29.86], [-3.21, -0.78, 28.31], [-4.46, -1.88, 26.96], [-3.21, -0.78, 25.56], [-4.46, -1.88, 24.12], [-3.21, -0.78, 22.76], [-4.47, -1.87, 21.25], [-5.12, 1.42, 30.96], [-6.38, 0.32, 29.86], [-5.14, 1.41, 28.31], [-6.39, 0.31, 26.96], [-5.13, 1.41, 25.56], [-6.39, 0.31, 24.13], [-5.14, 1.41, 22.75], [-6.34, 0.33, 21.29], [-0.36, -0.22, 30.96], [-1.62, -1.33, 29.86], [-0.37, -0.24, 28.31], [-1.63, -1.34, 26.96], [-0.37, -0.23, 25.56], [-1.62, -1.32, 24.13], [-0.36, -0.22, 22.75], [-1.64, -1.34, 21.34], [-2.29, 1.97, 30.96], [-3.54, 0.87, 29.86], [-2.3, 1.96, 28.31], [-3.55, 0.86, 26.96], [-2.3, 1.96, 25.56], [-3.54, 0.87, 24.13], [-2.29, 1.97, 22.75], [-3.56, 0.84, 21.34]], "relaxed_positions_A": [[-0.46, -0.41, 7.44], [-3.28, -2.88, 8.05], [-1.58, -1.39, 10.11], [-4.36, -3.82, 10.77], [-2.7, -2.37, 12.9], [-0.49, -0.43, 13.6], [-3.87, -3.39, 15.67], [-1.66, -1.37, 16.35], [-5.94, -3.2, 19.0], [-2.82, -2.41, 19.02], [-5.46, -4.8, 7.44], [-2.7, 1.5, 8.05], [-6.58, -5.77, 10.11], [-3.78, 0.56, 10.77], [-2.13, 2.01, 12.9], [-5.49, -4.82, 13.6], [-3.3, 1.08, 15.67], [-6.6, -5.8, 16.39], [-4.75, -0.16, 18.92], [-2.37, 1.93, 19.0], [-4.89, -0.41, 7.44], [-7.7, -2.88, 8.05], [-6.0, -1.39, 10.11], [-8.78, -3.82, 10.77], [-7.13, -2.37, 12.9], [-4.92, -0.43, 13.6], [-8.3, -3.37, 15.7], [-6.07, -1.48, 16.4], [-0.4, -0.28, 18.99], [-4.75, -6.0, 19.01], [-6.95, -4.06, 30.99], [-8.21, -5.17, 29.89], [-6.97, -4.07, 28.34], [-8.22, -5.17, 27.0], [-6.96, -4.07, 25.6], [-8.22, -5.18, 24.17], [-6.96, -4.07, 22.8], [-8.22, -5.18, 21.34], [-6.04, -1.32, 30.99], [-7.3, -2.42, 29.89], [-6.06, -1.33, 28.34], [-7.31, -2.43, 27.0], [-6.04, -1.33, 25.59], [-7.3, -2.41, 24.18], [-6.04, -1.32, 22.76], [-7.29, -2.45, 21.38], [-5.03, -6.26, 30.99], [-6.28, -7.36, 29.89], [-5.04, -6.27, 28.34], [-6.3, -7.37, 27.0], [-5.03, -6.26, 25.59], [-6.29, -7.37, 24.16], [-5.03, -6.26, 22.78], [-6.28, -7.35, 21.3], [-4.12, -3.51, 30.99], [-5.37, -4.62, 29.89], [-4.13, -3.53, 28.34], [-5.38, -4.63, 27.0], [-4.12, -3.52, 25.59], [-5.37, -4.62, 24.18], [-4.11, -3.51, 22.77], [-5.39, -4.61, 21.38], [-3.21, -0.77, 30.99], [-4.46, -1.88, 29.89], [-3.22, -0.78, 28.34], [-4.47, -1.88, 27.0], [-3.21, -0.78, 25.59], [-4.47, -1.89, 24.16], [-3.21, -0.78, 22.79], [-4.47, -1.88, 21.32], [-5.13, 1.42, 30.99], [-6.39, 0.32, 29.89], [-5.14, 1.41, 28.34], [-6.4, 0.31, 27.0], [-5.13, 1.42, 25.59], [-6.4, 0.3, 24.17], [-5.14, 1.41, 22.79], [-6.37, 0.33, 21.34], [-0.37, -0.22, 30.99], [-1.63, -1.33, 29.89], [-0.38, -0.24, 28.34], [-1.64, -1.34, 27.0], [-0.37, -0.23, 25.59], [-1.63, -1.32, 24.18], [-0.36, -0.22, 22.78], [-1.64, -1.34, 21.38], [-2.29, 1.97, 30.99], [-3.55, 0.87, 29.89], [-2.31, 1.96, 28.34], [-3.56, 0.86, 27.0], [-2.3, 1.96, 25.59], [-3.55, 0.87, 24.18], [-2.28, 1.97, 22.78], [-3.57, 0.85, 21.38]], "largest_force_eV_per_A": 0.074}, "notes_on_the_results": {"warnings": ["The joined cell has rearranged, moving an atom of Sn in Sn by 1.6 Å, and another search could end elsewhere."]}, "run_times": ["structure search with the learned potential PET-MAD and D3 (94 atoms): 181 s on 16 vCPUs (AMD EPYC).", "r²SCAN+rVV10 relaxation of a slab in our DFT code, 5 runs (30 to 94 atoms): 60 to 174 s each on 16 vCPUs (AMD EPYC).", "r²SCAN+rVV10 single point of a slab in our DFT code, 5 runs (30 to 94 atoms): 23 to 859 s each on 16 vCPUs (AMD EPYC, Intel Xeon)."]}